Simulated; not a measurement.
{"material": "amorphous Al₀.₇Mg₀.₃O₁.₃₅ on 4H-SiC", "family": "amorphous insulators on GaN and silicon carbide", "design": {"channel": "4H-SiC", "host": "Al", "guest": "Mg", "share": 0.3, "nitrogen": 0}, "what": "one periodic stack of amorphous Al₀.₇Mg₀.₃O₁.₃₅ and 4H-SiC(0001), with two interfaces", "formula": "Al34Mg15C120H24O78Si120", "method": "Quenched from the melt with the learned potential PET-MAD, and partly relaxed in r²SCAN with the channel's inner planes held. The barriers use this stack's line-up, HSE06 edges for the channel, and dielectric-dependent PBE0 edges for the vibrating glass. The channel is two mirrored halves, whose backs are capped with hydrogen and face each other across a gap.", "check_against_measurements": {"summary": "Barriers for holes were compared with 18 photoemission values from three groups, mostly of simple oxides on GaN. A change of insulator within one group's values was 0.63 eV off, against 1.03 eV for predicting no change, but among the metal oxides alone it was hardly better than predicting no change. Barriers for electrons failed the same check (1.6 eV off, no better than no change), and oxynitrides, the interface's own dipole and the other properties are unchecked.", "properties": {"barrier for holes": {"bar": "missed, with an error in a change of 0.63 eV, where 0.5 was allowed and predicting no change gives 1.03", "least_change_taken_as_resolved": "0.65 eV"}}, "failed": {"barrier for electrons": "an error in a change of 1.63 eV, against a bar of 0.50 and 1.60 for predicting no change"}}, "caveats": ["The hybrid's gaps of these glasses can miss those of real films by about 2 eV either way. Silica's is 9.9 eV against a measured 8.9 (Afanas'ev and Stesmans, 2000), and MgO's barriers on GaN are 2.3 eV for holes and 0.1 for electrons, against a measured 1.2 and 2.8 (Supardan and colleagues, 2019)."], "caution": "Some of these results are doubtful; see the notes after them.", "against_photoemission": "This very pair wasn't compared. In the check's Al₂O₃ on 4H-SiC, the insulator's conduction edge over the channel's valence edge is 0.82 eV below one group's measured value, and the barrier for holes is 0.71 eV above one group's measured value. This design may miss by another amount.", "quench_ps": 14.1, "barriers_ev": {"electrons": 0.915, "holes": 2.905}, "r2scan_gap_at_one_k_point_ev": 2.926, "largest_force_left_ev_angstrom": 0.143, "structure_from_learned_potential": {"lattice_angstrom": [[9.228, 5.328, 0.0], [-9.228, 5.328, 0.0], [0.0, 0.0, 45.01]], "sites_fractional": [["Si", 0.0, 0.5045, 0.6098], ["Si", 0.1697, 0.8404, 0.6088], ["Si", 0.0023, 0.0044, 0.6081], ["Si", 0.1722, 0.3399, 0.6091], ["Si", 0.3358, 0.6708, 0.6098], ["Si", 0.3344, 0.1704, 0.6075], ["Si", 0.5019, 0.5022, 0.6088], ["Si", 0.6721, 0.841, 0.6099], ["Si", 0.504, 0.0091, 0.6089], ["Si", 0.6708, 0.3365, 0.609], ["Si", 0.8357, 0.6755, 0.6099], ["Si", 0.8393, 0.1731, 0.6082], ["C", 0.1675, 0.6709, 0.596], ["C", 0.3354, 0.0044, 0.5944], ["C", 0.1686, 0.1718, 0.5947], ["C", 0.3366, 0.5048, 0.5951], ["C", 0.5027, 0.8392, 0.5963], ["C", 0.5035, 0.3354, 0.595], ["C", 0.6681, 0.6708, 0.5956], ["C", 0.8373, 0.0058, 0.5946], ["C", 0.6714, 0.1719, 0.5948], ["C", 0.8345, 0.5058, 0.596], ["C", 0.0023, 0.8376, 0.5949], ["C", 0.0056, 0.3408, 0.5952], ["Si", 0.1665, 0.6671, 0.5534], ["Si", 0.3334, 0.0004, 0.5526], ["Si", 0.1667, 0.1676, 0.5527], ["Si", 0.3337, 0.5009, 0.553], ["Si", 0.5004, 0.8342, 0.5536], ["Si", 0.5008, 0.3335, 0.5528], ["Si", 0.6668, 0.6673, 0.5533], ["Si", 0.8338, 0.0009, 0.5528], ["Si", 0.6673, 0.1674, 0.5528], ["Si", 0.8334, 0.5011, 0.5533], ["Si", 0.0001, 0.8337, 0.5529], ["Si", 0.0013, 0.3349, 0.553], ["C", 0.1667, 0.5, 0.539], ["C", 0.3333, 0.8333, 0.539], ["C", 0.1667, 1.0, 0.539], ["C", 0.3333, 0.3333, 0.539], ["C", 0.5, 0.6667, 0.539], ["C", 0.5, 0.1667, 0.539], ["C", 0.6667, 0.5, 0.539], ["C", 0.8333, 0.8333, 0.539], ["C", 0.6667, 1.0, 0.539], ["C", 0.8333, 0.3333, 0.539], ["C", 0.0, 0.6667, 0.539], ["C", 0.0, 0.1667, 0.539], ["Si", 0.1667, 0.5, 0.497], ["Si", 0.3333, 0.8333, 0.497], ["Si", 0.1667, 1.0, 0.497], ["Si", 0.3333, 0.3333, 0.497], ["Si", 0.5, 0.6667, 0.497], ["Si", 0.5, 0.1667, 0.497], ["Si", 0.6667, 0.5, 0.497], ["Si", 0.8333, 0.8333, 0.497], ["Si", 0.6667, 1.0, 0.497], ["Si", 0.8333, 0.3333, 0.497], ["Si", 0.0, 0.6667, 0.497], ["Si", 0.0, 0.1667, 0.497], ["C", 0.1667, 0.6667, 0.483], ["C", 0.3333, 0.0, 0.483], ["C", 0.1667, 0.1667, 0.483], ["C", 0.3333, 0.5, 0.483], ["C", 0.5, 0.8333, 0.483], ["C", 0.5, 0.3333, 0.483], ["C", 0.6667, 0.6667, 0.483], ["C", 0.8333, 0.0, 0.483], ["C", 0.6667, 0.1667, 0.483], ["C", 0.8333, 0.5, 0.483], ["C", 0.0, 0.8333, 0.483], ["C", 0.0, 0.3333, 0.483], ["Si", 0.1667, 0.6667, 0.441], ["Si", 0.3333, 0.0, 0.441], ["Si", 0.1667, 0.1667, 0.441], ["Si", 0.3333, 0.5, 0.441], ["Si", 0.5, 0.8333, 0.441], ["Si", 0.5, 0.3333, 0.441], ["Si", 0.6667, 0.6667, 0.441], ["Si", 0.8333, 0.0, 0.441], ["Si", 0.6667, 0.1667, 0.441], ["Si", 0.8333, 0.5, 0.441], ["Si", 0.0, 0.8333, 0.441], ["Si", 0.0, 0.3333, 0.441], ["C", 1.0, 0.5, 0.4272], ["C", 0.1667, 0.8333, 0.4272], ["C", 0.0, 0.0, 0.4272], ["C", 0.1667, 0.3333, 0.4272], ["C", 0.3333, 0.6667, 0.4272], ["C", 0.3333, 0.1667, 0.4272], ["C", 0.5, 0.5, 0.4272], ["C", 0.6667, 0.8333, 0.4272], ["C", 0.5, 1.0, 0.4272], ["C", 0.6667, 0.3333, 0.4272], ["C", 0.8333, 0.6667, 0.4272], ["C", 0.8333, 0.1667, 0.4272], ["Si", 1.0, 0.5, 0.3851], ["Si", 0.1667, 0.8333, 0.3851], ["Si", 0.0, 0.0, 0.3851], ["Si", 0.1667, 0.3333, 0.3851], ["Si", 0.3333, 0.6667, 0.3851], ["Si", 0.3333, 0.1667, 0.3851], ["Si", 0.5, 0.5, 0.3851], ["Si", 0.6667, 0.8333, 0.3851], ["Si", 0.5, 1.0, 0.3851], ["Si", 0.6667, 0.3333, 0.3851], ["Si", 0.8333, 0.6667, 0.3851], ["Si", 0.8333, 0.1667, 0.3851], ["C", 0.1667, 0.6667, 0.3711], ["C", 0.3333, 0.0, 0.3711], ["C", 0.1667, 0.1667, 0.3711], ["C", 0.3333, 0.5, 0.3711], ["C", 0.5, 0.8333, 0.3711], ["C", 0.5, 0.3333, 0.3711], ["C", 0.6667, 0.6667, 0.3711], ["C", 0.8333, 0.0, 0.3711], ["C", 0.6667, 0.1667, 0.3711], ["C", 0.8333, 0.5, 0.3711], ["C", 0.0, 0.8333, 0.3711], ["C", 0.0, 0.3333, 0.3711], ["H", 0.1667, 0.6667, 0.3473], ["H", 0.3333, 0.0, 0.3473], ["H", 0.1667, 0.1667, 0.3473], ["H", 0.3333, 0.5, 0.3473], ["H", 0.5, 0.8333, 0.3473], ["H", 0.5, 0.3333, 0.3473], ["H", 0.6667, 0.6667, 0.3473], ["H", 0.8333, 0.0, 0.3473], ["H", 0.6667, 0.1667, 0.3473], ["H", 0.8333, 0.5, 0.3473], ["H", 0.0, 0.8333, 0.3473], ["H", 0.0, 0.3333, 0.3473], ["Si", 0.0024, 0.4993, 0.9986], ["Si", 0.1623, 0.8298, 0.9991], ["Si", 0.9966, 0.9973, 0.9995], ["Si", 0.1662, 0.3324, 0.0003], ["Si", 0.3312, 0.6645, 0.0003], ["Si", 0.3315, 0.1695, 0.001], ["Si", 0.4981, 0.4987, 0.9999], ["Si", 0.6611, 0.8268, 0.9986], ["Si", 0.4989, 0.0006, 0.0005], ["Si", 0.6658, 0.3332, 0.9998], ["Si", 0.834, 0.664, 0.9998], ["Si", 0.8268, 0.1641, 0.0008], ["C", 0.1649, 0.6656, 0.0136], ["C", 0.3298, 0.9986, 0.013], ["C", 0.1629, 0.1652, 0.0141], ["C", 0.3319, 0.4978, 0.0144], ["C", 0.498, 0.8329, 0.0137], ["C", 0.5003, 0.3343, 0.014], ["C", 0.666, 0.6636, 0.0135], ["C", 0.8292, 0.9971, 0.0129], ["C", 0.664, 0.1666, 0.0147], ["C", 0.8347, 0.4973, 0.0134], ["C", 0.9988, 0.8328, 0.0136], ["C", 0.9983, 0.3315, 0.0129], ["Si", 0.1661, 0.6665, 0.0558], ["Si", 0.3324, 0.9993, 0.0557], ["Si", 0.1658, 0.1664, 0.0561], ["Si", 0.3333, 0.4995, 0.0561], ["Si", 0.4998, 0.8333, 0.0557], ["Si", 0.5005, 0.334, 0.056], ["Si", 0.6665, 0.6661, 0.0556], ["Si", 0.8323, 0.9991, 0.0555], ["Si", 0.6662, 0.1667, 0.0563], ["Si", 0.8338, 0.4995, 0.0557], ["Si", 0.9999, 0.8334, 0.0558], ["Si", 0.9998, 0.3334, 0.0557], ["C", 0.1667, 0.5, 0.0698], ["C", 0.3333, 0.8333, 0.0698], ["C", 0.1667, 1.0, 0.0698], ["C", 0.3333, 0.3333, 0.0698], ["C", 0.5, 0.6667, 0.0698], ["C", 0.5, 0.1667, 0.0698], ["C", 0.6667, 0.5, 0.0698], ["C", 0.8333, 0.8333, 0.0698], ["C", 0.6667, 1.0, 0.0698], ["C", 0.8333, 0.3333, 0.0698], ["C", 0.0, 0.6667, 0.0698], ["C", 0.0, 0.1667, 0.0698], ["Si", 0.1667, 0.5, 0.1119], ["Si", 0.3333, 0.8333, 0.1119], ["Si", 0.1667, 1.0, 0.1119], ["Si", 0.3333, 0.3333, 0.1119], ["Si", 0.5, 0.6667, 0.1119], ["Si", 0.5, 0.1667, 0.1119], ["Si", 0.6667, 0.5, 0.1119], ["Si", 0.8333, 0.8333, 0.1119], ["Si", 0.6667, 1.0, 0.1119], ["Si", 0.8333, 0.3333, 0.1119], ["Si", 0.0, 0.6667, 0.1119], ["Si", 0.0, 0.1667, 0.1119], ["C", 0.1667, 0.6667, 0.1259], ["C", 0.3333, 0.0, 0.1259], ["C", 0.1667, 0.1667, 0.1259], ["C", 0.3333, 0.5, 0.1259], ["C", 0.5, 0.8333, 0.1259], ["C", 0.5, 0.3333, 0.1259], ["C", 0.6667, 0.6667, 0.1259], ["C", 0.8333, 0.0, 0.1259], ["C", 0.6667, 0.1667, 0.1259], ["C", 0.8333, 0.5, 0.1259], ["C", 0.0, 0.8333, 0.1259], ["C", 0.0, 0.3333, 0.1259], ["Si", 0.1667, 0.6667, 0.1678], ["Si", 0.3333, 0.0, 0.1678], ["Si", 0.1667, 0.1667, 0.1678], ["Si", 0.3333, 0.5, 0.1678], ["Si", 0.5, 0.8333, 0.1678], ["Si", 0.5, 0.3333, 0.1678], ["Si", 0.6667, 0.6667, 0.1678], ["Si", 0.8333, 0.0, 0.1678], ["Si", 0.6667, 0.1667, 0.1678], ["Si", 0.8333, 0.5, 0.1678], ["Si", 0.0, 0.8333, 0.1678], ["Si", 0.0, 0.3333, 0.1678], ["C", 1.0, 0.5, 0.1817], ["C", 0.1667, 0.8333, 0.1817], ["C", 0.0, 0.0, 0.1817], ["C", 0.1667, 0.3333, 0.1817], ["C", 0.3333, 0.6667, 0.1817], ["C", 0.3333, 0.1667, 0.1817], ["C", 0.5, 0.5, 0.1817], ["C", 0.6667, 0.8333, 0.1817], ["C", 0.5, 1.0, 0.1817], ["C", 0.6667, 0.3333, 0.1817], ["C", 0.8333, 0.6667, 0.1817], ["C", 0.8333, 0.1667, 0.1817], ["Si", 1.0, 0.5, 0.2238], ["Si", 0.1667, 0.8333, 0.2238], ["Si", 0.0, 0.0, 0.2238], ["Si", 0.1667, 0.3333, 0.2238], ["Si", 0.3333, 0.6667, 0.2238], ["Si", 0.3333, 0.1667, 0.2238], ["Si", 0.5, 0.5, 0.2238], ["Si", 0.6667, 0.8333, 0.2238], ["Si", 0.5, 1.0, 0.2238], ["Si", 0.6667, 0.3333, 0.2238], ["Si", 0.8333, 0.6667, 0.2238], ["Si", 0.8333, 0.1667, 0.2238], ["C", 0.1667, 0.6667, 0.2378], ["C", 0.3333, 0.0, 0.2378], ["C", 0.1667, 0.1667, 0.2378], ["C", 0.3333, 0.5, 0.2378], ["C", 0.5, 0.8333, 0.2378], ["C", 0.5, 0.3333, 0.2378], ["C", 0.6667, 0.6667, 0.2378], ["C", 0.8333, 0.0, 0.2378], ["C", 0.6667, 0.1667, 0.2378], ["C", 0.8333, 0.5, 0.2378], ["C", 0.0, 0.8333, 0.2378], ["C", 0.0, 0.3333, 0.2378], ["H", 0.1667, 0.6667, 0.2615], ["H", 0.3333, 0.0, 0.2615], ["H", 0.1667, 0.1667, 0.2615], ["H", 0.3333, 0.5, 0.2615], ["H", 0.5, 0.8333, 0.2615], ["H", 0.5, 0.3333, 0.2615], ["H", 0.6667, 0.6667, 0.2615], ["H", 0.8333, 0.0, 0.2615], ["H", 0.6667, 0.1667, 0.2615], ["H", 0.8333, 0.5, 0.2615], ["H", 0.0, 0.8333, 0.2615], ["H", 0.0, 0.3333, 0.2615], ["Al", 0.3447, 0.3385, 0.6686], ["O", 0.5059, 0.6405, 0.74], ["Mg", 0.0274, 0.7917, 0.8322], ["O", 0.6301, 0.455, 0.7546], ["Mg", 0.004, 0.1793, 0.6696], ["O", 0.0324, 0.8784, 0.6918], ["O", 0.7358, 0.9484, 0.7502], ["O", 0.522, 0.9914, 0.8517], ["O", 0.4482, 0.3241, 0.9137], ["O", 0.3386, 0.0153, 0.9024], ["O", 0.8119, 0.1663, 0.9638], ["O", 0.0072, 0.0037, 0.6449], ["Al", 0.0961, 0.1345, 0.8264], ["O", 0.644, 0.1534, 0.9085], ["O", 0.7352, 0.0619, 0.8033], ["Al", 0.0367, 0.1783, 0.8846], ["Al", 0.6811, 0.7648, 0.7567], ["Al", 0.256, 0.813, 0.7783], ["O", 0.9804, 0.3523, 0.6929], ["Al", 0.3413, 0.6397, 0.8939], ["O", 0.4981, 0.0266, 0.6451], ["O", 0.6371, 0.6848, 0.7922], ["O", 0.1825, 0.6363, 0.9111], ["O", 0.5605, 0.1059, 0.742], ["O", 0.3435, 0.1961, 0.7454], ["Al", 0.9827, 0.6463, 0.9417], ["O", 0.9857, 0.4972, 0.6469], ["Al", 0.3221, 0.3245, 0.9397], ["O", 0.6931, 0.6553, 0.9086], ["O", 0.042, 0.3112, 0.9104], ["O", 0.5624, 0.1997, 0.8028], ["O", 0.9706, 0.9357, 0.8122], ["Al", 0.3565, 0.8209, 0.8423], ["Al", 0.5054, 0.6713, 0.6998], ["O", 0.156, 0.8252, 0.962], ["O", 0.0667, 0.0274, 0.7517], ["Al", 0.5682, 0.0444, 0.8132], ["O", 0.8456, 0.7447, 0.7522], ["O", 0.0223, 0.5109, 0.9612], ["O", 0.6857, 0.1808, 0.6911], ["Al", 0.5269, 0.1764, 0.6719], ["O", 0.4942, 0.4807, 0.6447], ["O", 0.0901, 0.7904, 0.7897], ["O", 0.3262, 0.1706, 0.6447], ["Al", 0.9941, 0.8731, 0.7757], ["O", 0.1899, 0.1798, 0.864], ["O", 0.8439, 0.211, 0.7465], ["Al", 0.8421, 0.6567, 0.8925], ["O", 0.8259, 0.5458, 0.6989], ["O", 0.3306, 0.65, 0.9645], ["O", 0.8551, 0.1925, 0.6444], ["Al", 0.5119, 0.0937, 0.882], ["O", 0.1651, 0.3306, 0.9629], ["Al", 0.5427, 0.4981, 0.7848], ["O", 0.6394, 0.8012, 0.9633], ["O", 0.8554, 0.5291, 0.9146], ["Al", 0.8229, 0.8501, 0.6702], ["O", 0.327, 0.6697, 0.646], ["Al", 0.6944, 0.0767, 0.7237], ["Mg", 0.3307, 0.0114, 0.946], ["Al", 0.1461, 0.4768, 0.9333], ["O", 0.1767, 0.1428, 0.9187], ["O", 0.3405, 0.6659, 0.8565], ["O", 0.8775, 0.0095, 0.6962], ["O", 0.6761, 0.81, 0.855], ["Al", 0.3879, 0.0734, 0.7304], ["Mg", 0.7996, 0.9702, 0.8335], ["Al", 0.2952, 0.7634, 0.7233], ["O", 0.4862, 0.4944, 0.9624], ["O", 0.3987, 0.8808, 0.8039], ["O", 0.6793, 0.7039, 0.6923], ["O", 0.6788, 0.3303, 0.6468], ["Al", 0.3123, 0.5338, 0.7542], ["O", 0.1449, 0.4101, 0.7415], ["Al", 0.3231, 0.1834, 0.8896], ["Mg", 0.6694, 0.5225, 0.6718], ["Mg", 0.6679, 0.6442, 0.8378], ["O", 0.3304, 0.1807, 0.9649], ["O", 0.1758, 0.1626, 0.6901], ["O", 0.2758, 0.8968, 0.7434], ["Mg", 0.3542, 0.847, 0.6669], ["O", 0.3572, 0.413, 0.7718], ["Mg", 0.4542, 0.3869, 0.7265], ["Al", 0.8352, 0.3209, 0.6678], ["O", 0.6947, 0.855, 0.6453], ["Al", 0.4501, 0.2487, 0.8241], ["O", 0.1833, 0.3418, 0.6466], ["O", 0.4974, 0.3239, 0.6885], ["Al", 0.9774, 0.3842, 0.7322], ["O", 0.6644, 0.3255, 0.9629], ["O", 0.2829, 0.681, 0.759], ["O", 0.049, 0.1922, 0.7893], ["Al", 0.184, 0.0129, 0.6679], ["O", 0.1771, 0.857, 0.6459], ["O", 0.542, 0.4379, 0.8205], ["Mg", 0.1864, 0.8085, 0.8935], ["O", 0.888, 0.4671, 0.7511], ["O", 0.3641, 0.4842, 0.695], ["Al", 0.0215, 0.965, 0.926], ["Al", 0.4832, 0.6628, 0.9438], ["O", 0.2684, 0.1719, 0.8076], ["O", 0.1737, 0.6794, 0.6949], ["Al", 0.8647, 0.1063, 0.7747], ["Al", 0.6636, 0.1721, 0.9458], ["O", 0.456, 0.2017, 0.8612], ["Mg", 0.1716, 0.5115, 0.6726], ["O", 0.9906, 0.002, 0.9629], ["O", 0.9054, 0.0124, 0.9066], ["O", 0.5062, 0.0238, 0.9638], ["Mg", 0.0026, 0.6846, 0.6762], ["O", 0.4983, 0.7685, 0.912], ["O", 0.3578, 0.0336, 0.691], ["O", 0.8474, 0.6553, 0.9641], ["O", 0.3223, 0.4955, 0.92], ["O", 0.2027, 0.8303, 0.8514], ["Al", 0.2172, 0.2072, 0.7711], ["Al", 0.8114, 0.5678, 0.7369], ["Mg", 0.6929, 0.8341, 0.8968], ["Mg", 0.6822, 0.2909, 0.7652], ["O", 0.4592, 0.8126, 0.7032], ["O", 0.9589, 0.144, 0.8487], ["O", 0.8395, 0.6899, 0.6468], ["Mg", 0.6487, 0.4726, 0.9318], ["Al", 0.0335, 0.0187, 0.713], ["O", 0.8551, 0.6687, 0.8542], ["Mg", 0.9664, 0.165, 0.9418], ["O", 0.0147, 0.8051, 0.9122]]}, "structure_after_r2scan": {"lattice_angstrom": [[9.228, 5.328, 0.0], [-9.228, 5.328, 0.0], [0.0, 0.0, 45.01]], "sites_fractional": [["Si", 0.9985, 0.5014, 0.6098], ["Si", 0.1683, 0.8376, 0.6087], ["Si", 0.0008, 0.0014, 0.6082], ["Si", 0.1708, 0.3369, 0.6091], ["Si", 0.3345, 0.6679, 0.61], ["Si", 0.3329, 0.1675, 0.6075], ["Si", 0.5003, 0.4995, 0.609], ["Si", 0.6707, 0.8382, 0.61], ["Si", 0.5024, 0.0061, 0.609], ["Si", 0.6691, 0.3334, 0.609], ["Si", 0.8342, 0.6725, 0.6098], ["Si", 0.8375, 0.1699, 0.6083], ["C", 0.1663, 0.6682, 0.5961], ["C", 0.3342, 0.0019, 0.5944], ["C", 0.1673, 0.169, 0.5947], ["C", 0.3354, 0.5022, 0.5952], ["C", 0.5015, 0.8365, 0.5964], ["C", 0.502, 0.3329, 0.5951], ["C", 0.6665, 0.6681, 0.5956], ["C", 0.8358, 0.0031, 0.5946], ["C", 0.6699, 0.169, 0.5948], ["C", 0.833, 0.5029, 0.596], ["C", 0.001, 0.835, 0.5949], ["C", 0.004, 0.3377, 0.5952], ["Si", 0.1663, 0.6669, 0.5535], ["Si", 0.3334, 0.0003, 0.5528], ["Si", 0.1665, 0.1673, 0.5528], ["Si", 0.3336, 0.5007, 0.5532], ["Si", 0.5004, 0.834, 0.5537], ["Si", 0.5008, 0.3332, 0.553], ["Si", 0.6666, 0.667, 0.5535], ["Si", 0.8338, 0.0008, 0.553], ["Si", 0.6672, 0.1671, 0.5529], ["Si", 0.8332, 0.5009, 0.5534], ["Si", 0.0, 0.8334, 0.553], ["Si", 0.0013, 0.3346, 0.5532], ["C", 0.1667, 0.5, 0.539], ["C", 0.3333, 0.8333, 0.539], ["C", 0.1667, 1.0, 0.539], ["C", 0.3333, 0.3333, 0.539], ["C", 0.5, 0.6667, 0.539], ["C", 0.5, 0.1667, 0.539], ["C", 0.6667, 0.5, 0.539], ["C", 0.8333, 0.8333, 0.539], ["C", 0.6667, 1.0, 0.539], ["C", 0.8333, 0.3333, 0.539], ["C", 0.0, 0.6667, 0.539], ["C", 0.0, 0.1667, 0.539], ["Si", 0.1667, 0.5, 0.497], ["Si", 0.3333, 0.8333, 0.497], ["Si", 0.1667, 1.0, 0.497], ["Si", 0.3333, 0.3333, 0.497], ["Si", 0.5, 0.6667, 0.497], ["Si", 0.5, 0.1667, 0.497], ["Si", 0.6667, 0.5, 0.497], ["Si", 0.8333, 0.8333, 0.497], ["Si", 0.6667, 1.0, 0.497], ["Si", 0.8333, 0.3333, 0.497], ["Si", 0.0, 0.6667, 0.497], ["Si", 0.0, 0.1667, 0.497], ["C", 0.1667, 0.6667, 0.483], ["C", 0.3333, 0.0, 0.483], ["C", 0.1667, 0.1667, 0.483], ["C", 0.3333, 0.5, 0.483], ["C", 0.5, 0.8333, 0.483], ["C", 0.5, 0.3333, 0.483], ["C", 0.6667, 0.6667, 0.483], ["C", 0.8333, 0.0, 0.483], ["C", 0.6667, 0.1667, 0.483], ["C", 0.8333, 0.5, 0.483], ["C", 0.0, 0.8333, 0.483], ["C", 0.0, 0.3333, 0.483], ["Si", 0.1667, 0.6667, 0.441], ["Si", 0.3333, 0.0, 0.441], ["Si", 0.1667, 0.1667, 0.441], ["Si", 0.3333, 0.5, 0.441], ["Si", 0.5, 0.8333, 0.441], ["Si", 0.5, 0.3333, 0.441], ["Si", 0.6667, 0.6667, 0.441], ["Si", 0.8333, 0.0, 0.441], ["Si", 0.6667, 0.1667, 0.441], ["Si", 0.8333, 0.5, 0.441], ["Si", 0.0, 0.8333, 0.441], ["Si", 0.0, 0.3333, 0.441], ["C", 1.0, 0.5, 0.4272], ["C", 0.1667, 0.8333, 0.4272], ["C", 0.0, 0.0, 0.4272], ["C", 0.1667, 0.3333, 0.4272], ["C", 0.3333, 0.6667, 0.4272], ["C", 0.3333, 0.1667, 0.4272], ["C", 0.5, 0.5, 0.4272], ["C", 0.6667, 0.8333, 0.4272], ["C", 0.5, 1.0, 0.4272], ["C", 0.6667, 0.3333, 0.4272], ["C", 0.8333, 0.6667, 0.4272], ["C", 0.8333, 0.1667, 0.4272], ["Si", 1.0, 0.5, 0.3851], ["Si", 0.1667, 0.8333, 0.3851], ["Si", 0.0, 0.0, 0.3851], ["Si", 0.1667, 0.3333, 0.3851], ["Si", 0.3333, 0.6667, 0.3851], ["Si", 0.3333, 0.1667, 0.3851], ["Si", 0.5, 0.5, 0.3851], ["Si", 0.6667, 0.8333, 0.3851], ["Si", 0.5, 1.0, 0.3851], ["Si", 0.6667, 0.3333, 0.3851], ["Si", 0.8333, 0.6667, 0.3851], ["Si", 0.8333, 0.1667, 0.3851], ["C", 0.1667, 0.6667, 0.3711], ["C", 0.3333, 0.0, 0.3711], ["C", 0.1667, 0.1667, 0.3711], ["C", 0.3333, 0.5, 0.3711], ["C", 0.5, 0.8333, 0.3711], ["C", 0.5, 0.3333, 0.3711], ["C", 0.6667, 0.6667, 0.3711], ["C", 0.8333, 0.0, 0.3711], ["C", 0.6667, 0.1667, 0.3711], ["C", 0.8333, 0.5, 0.3711], ["C", 0.0, 0.8333, 0.3711], ["C", 0.0, 0.3333, 0.3711], ["H", 0.1667, 0.6667, 0.3473], ["H", 0.3333, 0.0, 0.3473], ["H", 0.1667, 0.1667, 0.3473], ["H", 0.3333, 0.5, 0.3473], ["H", 0.5, 0.8333, 0.3473], ["H", 0.5, 0.3333, 0.3473], ["H", 0.6667, 0.6667, 0.3473], ["H", 0.8333, 0.0, 0.3473], ["H", 0.6667, 0.1667, 0.3473], ["H", 0.8333, 0.5, 0.3473], ["H", 0.0, 0.8333, 0.3473], ["H", 0.0, 0.3333, 0.3473], ["Si", 0.0016, 0.4971, 0.9989], ["Si", 0.1615, 0.8276, 0.9992], ["Si", 0.9959, 0.995, 0.9995], ["Si", 0.1655, 0.3299, 0.0004], ["Si", 0.3305, 0.6622, 0.0001], ["Si", 0.331, 0.1672, 0.0009], ["Si", 0.4974, 0.4965, 1.0], ["Si", 0.6603, 0.8247, 0.9985], ["Si", 0.4988, 0.9985, 0.0005], ["Si", 0.665, 0.3308, 0.9997], ["Si", 0.8331, 0.6621, 0.9997], ["Si", 0.8264, 0.1621, 0.0006], ["C", 0.1646, 0.6637, 0.0136], ["C", 0.3296, 0.9966, 0.0129], ["C", 0.1625, 0.1628, 0.014], ["C", 0.3313, 0.496, 0.0143], ["C", 0.4973, 0.8308, 0.0136], ["C", 0.4997, 0.3321, 0.0139], ["C", 0.6655, 0.6619, 0.0134], ["C", 0.8286, 0.9951, 0.0127], ["C", 0.6638, 0.1647, 0.0146], ["C", 0.8336, 0.4955, 0.0134], ["C", 0.9979, 0.8308, 0.0136], ["C", 0.9977, 0.3293, 0.0129], ["Si", 0.1661, 0.6664, 0.0556], ["Si", 0.3322, 0.9991, 0.0555], ["Si", 0.1657, 0.1662, 0.0559], ["Si", 0.3332, 0.4993, 0.0559], ["Si", 0.4997, 0.8332, 0.0555], ["Si", 0.5005, 0.3339, 0.0559], ["Si", 0.6665, 0.6658, 0.0555], ["Si", 0.8322, 0.9988, 0.0553], ["Si", 0.6662, 0.1666, 0.0562], ["Si", 0.8336, 0.4992, 0.0555], ["Si", 0.9998, 0.8333, 0.0556], ["Si", 0.9997, 0.3332, 0.0556], ["C", 0.1667, 0.5, 0.0698], ["C", 0.3333, 0.8333, 0.0698], ["C", 0.1667, 1.0, 0.0698], ["C", 0.3333, 0.3333, 0.0698], ["C", 0.5, 0.6667, 0.0698], ["C", 0.5, 0.1667, 0.0698], ["C", 0.6667, 0.5, 0.0698], ["C", 0.8333, 0.8333, 0.0698], ["C", 0.6667, 1.0, 0.0698], ["C", 0.8333, 0.3333, 0.0698], ["C", 0.0, 0.6667, 0.0698], ["C", 0.0, 0.1667, 0.0698], ["Si", 0.1667, 0.5, 0.1119], ["Si", 0.3333, 0.8333, 0.1119], ["Si", 0.1667, 1.0, 0.1119], ["Si", 0.3333, 0.3333, 0.1119], ["Si", 0.5, 0.6667, 0.1119], ["Si", 0.5, 0.1667, 0.1119], ["Si", 0.6667, 0.5, 0.1119], ["Si", 0.8333, 0.8333, 0.1119], ["Si", 0.6667, 1.0, 0.1119], ["Si", 0.8333, 0.3333, 0.1119], ["Si", 0.0, 0.6667, 0.1119], ["Si", 0.0, 0.1667, 0.1119], ["C", 0.1667, 0.6667, 0.1259], ["C", 0.3333, 0.0, 0.1259], ["C", 0.1667, 0.1667, 0.1259], ["C", 0.3333, 0.5, 0.1259], ["C", 0.5, 0.8333, 0.1259], ["C", 0.5, 0.3333, 0.1259], ["C", 0.6667, 0.6667, 0.1259], ["C", 0.8333, 0.0, 0.1259], ["C", 0.6667, 0.1667, 0.1259], ["C", 0.8333, 0.5, 0.1259], ["C", 0.0, 0.8333, 0.1259], ["C", 0.0, 0.3333, 0.1259], ["Si", 0.1667, 0.6667, 0.1678], ["Si", 0.3333, 0.0, 0.1678], ["Si", 0.1667, 0.1667, 0.1678], ["Si", 0.3333, 0.5, 0.1678], ["Si", 0.5, 0.8333, 0.1678], ["Si", 0.5, 0.3333, 0.1678], ["Si", 0.6667, 0.6667, 0.1678], ["Si", 0.8333, 0.0, 0.1678], ["Si", 0.6667, 0.1667, 0.1678], ["Si", 0.8333, 0.5, 0.1678], ["Si", 0.0, 0.8333, 0.1678], ["Si", 0.0, 0.3333, 0.1678], ["C", 1.0, 0.5, 0.1817], ["C", 0.1667, 0.8333, 0.1817], ["C", 0.0, 0.0, 0.1817], ["C", 0.1667, 0.3333, 0.1817], ["C", 0.3333, 0.6667, 0.1817], ["C", 0.3333, 0.1667, 0.1817], ["C", 0.5, 0.5, 0.1817], ["C", 0.6667, 0.8333, 0.1817], ["C", 0.5, 1.0, 0.1817], ["C", 0.6667, 0.3333, 0.1817], ["C", 0.8333, 0.6667, 0.1817], ["C", 0.8333, 0.1667, 0.1817], ["Si", 1.0, 0.5, 0.2238], ["Si", 0.1667, 0.8333, 0.2238], ["Si", 0.0, 0.0, 0.2238], ["Si", 0.1667, 0.3333, 0.2238], ["Si", 0.3333, 0.6667, 0.2238], ["Si", 0.3333, 0.1667, 0.2238], ["Si", 0.5, 0.5, 0.2238], ["Si", 0.6667, 0.8333, 0.2238], ["Si", 0.5, 1.0, 0.2238], ["Si", 0.6667, 0.3333, 0.2238], ["Si", 0.8333, 0.6667, 0.2238], ["Si", 0.8333, 0.1667, 0.2238], ["C", 0.1667, 0.6667, 0.2378], ["C", 0.3333, 0.0, 0.2378], ["C", 0.1667, 0.1667, 0.2378], ["C", 0.3333, 0.5, 0.2378], ["C", 0.5, 0.8333, 0.2378], ["C", 0.5, 0.3333, 0.2378], ["C", 0.6667, 0.6667, 0.2378], ["C", 0.8333, 0.0, 0.2378], ["C", 0.6667, 0.1667, 0.2378], ["C", 0.8333, 0.5, 0.2378], ["C", 0.0, 0.8333, 0.2378], ["C", 0.0, 0.3333, 0.2378], ["H", 0.1667, 0.6667, 0.2615], ["H", 0.3333, 0.0, 0.2615], ["H", 0.1667, 0.1667, 0.2615], ["H", 0.3333, 0.5, 0.2615], ["H", 0.5, 0.8333, 0.2615], ["H", 0.5, 0.3333, 0.2615], ["H", 0.6667, 0.6667, 0.2615], ["H", 0.8333, 0.0, 0.2615], ["H", 0.6667, 0.1667, 0.2615], ["H", 0.8333, 0.5, 0.2615], ["H", 0.0, 0.8333, 0.2615], ["H", 0.0, 0.3333, 0.2615], ["Al", 0.3427, 0.3333, 0.6686], ["O", 0.5035, 0.6329, 0.74], ["Mg", 0.025, 0.7812, 0.8318], ["O", 0.6271, 0.4468, 0.7544], ["Mg", 0.002, 0.1745, 0.6696], ["O", 0.0299, 0.8734, 0.6916], ["O", 0.7326, 0.9414, 0.7502], ["O", 0.5187, 0.9821, 0.8517], ["O", 0.446, 0.3186, 0.9136], ["O", 0.3371, 0.0089, 0.9023], ["O", 0.8114, 0.1634, 0.9637], ["O", 0.0053, 0.9992, 0.645], ["Al", 0.0931, 0.1267, 0.8263], ["O", 0.6421, 0.1477, 0.9084], ["O", 0.7323, 0.0527, 0.8032], ["Al", 0.0343, 0.173, 0.8843], ["Al", 0.6787, 0.7578, 0.7566], ["Al", 0.2525, 0.803, 0.7782], ["O", 0.9786, 0.3473, 0.6928], ["Al", 0.3388, 0.6321, 0.894], ["O", 0.4955, 0.022, 0.6451], ["O", 0.6361, 0.677, 0.7921], ["O", 0.1804, 0.6296, 0.9111], ["O", 0.5577, 0.0992, 0.7421], ["O", 0.3404, 0.1885, 0.7456], ["Al", 0.9817, 0.6425, 0.9421], ["O", 0.9835, 0.4922, 0.6468], ["Al", 0.3205, 0.319, 0.9398], ["O", 0.691, 0.6483, 0.9084], ["O", 0.0402, 0.3062, 0.9102], ["O", 0.559, 0.1891, 0.8028], ["O", 0.969, 0.9267, 0.8123], ["Al", 0.3538, 0.8113, 0.8422], ["Al", 0.5036, 0.6653, 0.6999], ["O", 0.1546, 0.8217, 0.9621], ["O", 0.0654, 0.019, 0.7517], ["Al", 0.5648, 0.0338, 0.813], ["O", 0.8423, 0.7359, 0.7522], ["O", 0.0209, 0.5068, 0.9614], ["O", 0.6839, 0.1757, 0.6912], ["Al", 0.5251, 0.1712, 0.672], ["O", 0.4921, 0.4763, 0.6449], ["O", 0.0861, 0.7796, 0.7893], ["O", 0.3243, 0.1658, 0.6447], ["Al", 0.9914, 0.8642, 0.7757], ["O", 0.187, 0.1719, 0.864], ["O", 0.8423, 0.2046, 0.7463], ["Al", 0.8404, 0.65, 0.8924], ["O", 0.8236, 0.5385, 0.6988], ["O", 0.3289, 0.6453, 0.9644], ["O", 0.8529, 0.188, 0.6444], ["Al", 0.5102, 0.0865, 0.8818], ["O", 0.164, 0.326, 0.9629], ["Al", 0.5404, 0.4902, 0.7848], ["O", 0.6377, 0.7978, 0.9632], ["O", 0.8547, 0.5245, 0.9151], ["Al", 0.8206, 0.8456, 0.6702], ["O", 0.3252, 0.6654, 0.646], ["Al", 0.692, 0.0713, 0.7237], ["Mg", 0.3301, 0.0073, 0.9461], ["Al", 0.1436, 0.4705, 0.9335], ["O", 0.175, 0.1372, 0.9186], ["O", 0.3366, 0.6558, 0.8566], ["O", 0.8761, 0.0048, 0.6962], ["O", 0.6755, 0.8008, 0.8549], ["Al", 0.385, 0.0661, 0.7305], ["Mg", 0.7973, 0.9616, 0.8334], ["Al", 0.2923, 0.756, 0.7233], ["O", 0.4846, 0.49, 0.9625], ["O", 0.3949, 0.8702, 0.8038], ["O", 0.6774, 0.6984, 0.6922], ["O", 0.6765, 0.3253, 0.6468], ["Al", 0.3099, 0.5251, 0.7541], ["O", 0.143, 0.4019, 0.7411], ["Al", 0.3213, 0.1773, 0.8895], ["Mg", 0.6677, 0.5173, 0.6717], ["Mg", 0.6666, 0.6354, 0.8375], ["O", 0.33, 0.1766, 0.9648], ["O", 0.1737, 0.1575, 0.6902], ["O", 0.2735, 0.8892, 0.7434], ["Mg", 0.3514, 0.8418, 0.667], ["O", 0.3547, 0.4053, 0.7721], ["Mg", 0.45, 0.3788, 0.7267], ["Al", 0.833, 0.3158, 0.6678], ["O", 0.6925, 0.8509, 0.6454], ["Al", 0.4478, 0.2397, 0.824], ["O", 0.1813, 0.3369, 0.6466], ["O", 0.4954, 0.3186, 0.6885], ["Al", 0.9759, 0.3778, 0.7322], ["O", 0.6629, 0.3209, 0.9629], ["O", 0.2802, 0.672, 0.7588], ["O", 0.0458, 0.184, 0.7893], ["Al", 0.1821, 0.0082, 0.668], ["O", 0.175, 0.8528, 0.6458], ["O", 0.5401, 0.4289, 0.8204], ["Mg", 0.1842, 0.8016, 0.8934], ["O", 0.8859, 0.4597, 0.7511], ["O", 0.3622, 0.4787, 0.6948], ["Al", 0.0195, 0.96, 0.926], ["Al", 0.4817, 0.6581, 0.944], ["O", 0.2658, 0.1636, 0.8078], ["O", 0.1709, 0.6742, 0.6948], ["Al", 0.8621, 0.0998, 0.7745], ["Al", 0.6625, 0.168, 0.9458], ["O", 0.4534, 0.1937, 0.8612], ["Mg", 0.1699, 0.5068, 0.6725], ["O", 0.9894, 0.9982, 0.9629], ["O", 0.9037, 0.007, 0.9065], ["O", 0.5057, 0.0206, 0.9638], ["Mg", 0.9998, 0.6792, 0.676], ["O", 0.496, 0.7616, 0.9118], ["O", 0.3554, 0.028, 0.691], ["O", 0.8465, 0.6524, 0.9641], ["O", 0.3205, 0.4897, 0.9203], ["O", 0.2002, 0.8209, 0.8514], ["Al", 0.2145, 0.1995, 0.7714], ["Al", 0.8085, 0.5593, 0.7369], ["Mg", 0.6906, 0.8268, 0.8965], ["Mg", 0.6802, 0.2835, 0.7654], ["O", 0.4558, 0.8053, 0.7031], ["O", 0.9558, 0.1364, 0.8485], ["O", 0.8372, 0.6857, 0.6467], ["Mg", 0.6467, 0.4665, 0.9319], ["Al", 0.0314, 0.0131, 0.7132], ["O", 0.8534, 0.6593, 0.8541], ["Mg", 0.9655, 0.1607, 0.9417], ["O", 0.0127, 0.8001, 0.9122]]}, "definitions": "The barrier for holes is the channel's valence edge less the insulator's, and that for electrons is the insulator's conduction edge less the channel's. By our own rule, the glass's valence edge passes over one filled level for every 20 anions, which in oxides usually puts it 0.2 to 0.7 eV under the highest, and with nitrogen can put it further. Its conduction edge passes over up to as many empty levels that are spread over fewer than ten atoms.", "notes_on_the_results": {"known_limit": "Against 12 measured cases on GaN and SiC, ten of this method's conduction edges were within about 0.8 eV, as often high as low. MgO's was about 3 eV too low, and that of an oxide of Al and Ti 1.5 eV too high. So a change in the barrier for electrons between insulators was no better than predicting none. "}, "run_times": ["r²SCAN and HSE06 on the channel's crystal (8 atoms): 8 s on 16 vCPUs (Intel Xeon).", "melt, quench and vibrations of the glass with PET-MAD, 6 runs (127 atoms): 1,155 to 2,069 s each on 4 vCPUs (AMD EPYC, Intel Xeon).", "r²SCAN relaxation of the glass in the DFT code, 6 runs (127 atoms): 81 to 301 s each on 16 vCPUs (AMD EPYC, Intel Xeon).", "levels of the glass in the DFT code, once with HSE06 and twice with dielectric-dependent PBE0, 6 runs (127 atoms): 262 to 543 s each on 16 vCPUs (Intel Xeon).", "melt and quench of the insulator on the channel with PET-MAD, 10 runs (295 atoms): 669 to 1,123 s each on 16 vCPUs (AMD EPYC, Intel Xeon).", "r²SCAN relaxation of the stack in the DFT code, 10 runs (391 atoms): 143 to 225 s each on 16 vCPUs (AMD EPYC, Intel Xeon)."]}